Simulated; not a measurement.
{"material": "amorphous SiO₂/largely crystalline HfO₂ with an oxide layer of 50% Ge and 50% In", "family": "dipole layers between amorphous silica and largely crystalline hafnia", "design": {"dopant": "In", "codopant": "Ge", "share": 50}, "added_cations_1e14_per_cm2": {"Ge": 3.63, "In": 3.63}, "method": "Learned potentials made this structure. NEP89 quenched the two films, and PET-MAD relaxed them, and then, with every mass set to 25 u, melted the middle of the stack at 5000 K, held it at 3200 K for 4.5 ps, cooled it to 1400 K in 9 ps and then to 100 K, and relaxed it. r²SCAN at 500 eV (PAW, Γ point, dipole correction) then relaxed it for up to 12 steps, towards 0.12 eV/Å. Atoms tagged 0 stayed where the potentials put them, and those tagged 2 moved as one body. The undoped stacks' and crystalline oxides' values were calculated beforehand in the DFT code, with the same PAW files. A threshold shift is the vacuum step of a blank, which is the same stack with a layer of HfO₂, less this stack's.", "check_against_measurements": "This method missed its check: for six elements, differences between mean shifts were 0.32 V off, where 0.25 was allowed and predicting no change gives 0.44. That supports a large change's direction, and not its size. The other quantities are unchecked. No measured shift was compared for Ge. No measured shift was compared for In.", "limits": "There is no silicon channel, gate metal or fixed charge, and the layer was put at the interface by hand. The potentials have no explicit long-range electrostatics. PET-MAD's energies favour large dipoles more than r²SCAN's do, so it probably exaggerates differences between layers. The slab's free faces can set its gap. The melt's height is fixed by an assumed volume for each oxide, which the added thickness mostly repeats.", "note": "This is one small glass. Its step scatters from glass to glass by 0.6 to 1.2 V, depending on the layer, so only the mean of many is a prediction. A state's shares are as the DFT code divides it among the atoms, and another division would give other shares.", "zero_of_the_shifts": "The blank only adds HfO₂ to HfO₂, which should shift nothing, yet its vacuum step lies 0.26 ± 0.05 V from that of the stack with no layer, for an unknown cause. So the zero of these shifts is unsure by about that much, and those from the blank were mostly more negative than the measured ones. This layer's mean shift is negative from the blank and positive from the stack with no layer, so the calculation doesn't show which way it moves a threshold.", "threshold_shift_of_all_cells_V": {"mean": -0.031, "standard_error": 0.067, "cells": 126, "mean_from_the_stack_with_no_layer": 0.234}, "r2SCAN": {"vacuum_step_hafnia_less_silica_eV": -1.201, "slab_gap_eV": 3.4, "highest_filled_state_shares": {"O": 0.95, "Si": 0.0, "Hf": 0.03, "Ge": 0.0, "In": 0.01}, "lowest_empty_state_shares": {"O": 0.55, "Si": 0.05, "Hf": 0.07, "Ge": 0.03, "In": 0.29}, "threshold_shift_V": -0.168, "largest_force_left_eV_per_angstrom": 0.072, "dopants": {"Ge": {"effective_coordination_number": 4.17, "oxygen_bond_angstrom": 1.767, "share_of_its_oxygens_on_Si": 0.38, "share_of_its_oxygens_on_Hf": 0.56}, "In": {"effective_coordination_number": 4.69, "oxygen_bond_angstrom": 2.116, "share_of_its_oxygens_on_Si": 0.47, "share_of_its_oxygens_on_Hf": 0.65}}, "Si_O_Si_bridges": 41, "oxygens_on_one_Si": 14, "O_O_bonds": 0}, "structure_from_the_learned_potentials": {"cell_angstrom": [10.5, 10.5, 29.0], "elements": "O O Si O O O O Si Si O O Si O O O Si O O Si Si Si O O Si O O O Si O O Si Si O O O O O Si Si O O O Si Si O O Si O O Si O O O O O O O O O Si O Si Si O O O O Si Si O O Si Hf O O O Hf Hf O O O Hf O Hf O Hf Hf O O Hf Hf O O O O Hf O O O O Hf Hf O Hf Hf O O O O O O O O O Hf Hf Hf Hf O O O O O Hf O O Hf O O O O Hf O O O Hf Hf O O O Hf O O O O Ge O O O O Ge O In O In Ge Ge O O O O O In In O O", "tags": "1000101110101100011011011111001100111011010100010001010111100101000010001122121211112122222221222112121221121122111212221221111111121222112212211111111111111111111111", "positions_angstrom": [[9.253, 1.19, 11.249], [0.514, 7.755, 8.021], [7.578, 5.099, 6.06], [5.448, 2.96, 7.414], [10.178, 9.37, 11.58], [6.96, 9.418, 5.842], [10.02, 6.17, 14.427], [9.386, 4.654, 10.567], [2.627, 0.503, 9.537], [1.35, 4.02, 5.475], [5.922, 9.478, 16.81], [0.034, 3.964, 6.46], [1.208, 1.249, 9.967], [4.29, 3.929, 14.111], [3.249, 5.728, 5.705], [6.077, 6.374, 8.313], [7.47, 6.648, 5.486], [9.867, 3.26, 9.838], [10.075, 1.646, 9.923], [3.808, 7.034, 6.47], [4.94, 2.408, 11.042], [5.878, 2.951, 12.233], [5.039, 7.69, 5.641], [5.746, 4.078, 13.363], [3.0, 4.827, 11.601], [5.801, 1.124, 10.547], [5.151, 9.226, 9.82], [6.794, 5.938, 11.28], [6.71, 7.757, 7.746], [0.316, 5.029, 7.651], [6.332, 10.367, 9.691], [4.204, 8.899, 11.109], [4.504, 6.445, 7.843], [2.979, 3.756, 7.546], [1.983, 5.662, 16.132], [3.006, 10.112, 10.968], [9.814, 5.963, 9.707], [4.164, 3.02, 8.371], [0.159, 1.656, 15.055], [4.019, 6.597, 14.998], [4.05, 3.232, 5.223], [1.869, 6.152, 9.602], [5.555, 2.891, 5.807], [0.313, 5.514, 13.154], [9.461, 0.794, 8.653], [3.743, 1.508, 8.779], [9.966, 0.881, 7.124], [7.704, 9.772, 10.318], [0.534, 10.145, 6.811], [2.902, 4.169, 5.955], [2.411, 9.718, 8.551], [6.014, 6.312, 9.915], [6.595, 4.036, 5.295], [3.502, 2.0, 11.678], [0.008, 2.388, 6.847], [5.148, 8.992, 12.447], [7.797, 4.755, 10.818], [7.493, 7.298, 11.856], [3.432, 7.498, 11.13], [0.559, 6.25, 8.662], [9.084, 4.483, 5.894], [8.761, 10.126, 11.51], [1.488, 8.949, 7.465], [4.735, 3.508, 9.82], [8.576, 0.774, 6.314], [6.12, 1.372, 5.632], [6.996, 5.216, 7.595], [7.029, 0.372, 6.568], [2.401, 6.221, 11.159], [2.605, 8.134, 6.579], [6.599, 0.377, 8.193], [6.583, 7.89, 6.122], [3.747, 4.611, 16.007], [2.945, 9.09, 20.144], [6.593, 5.629, 23.769], [1.674, 0.381, 21.963], [0.243, 4.78, 16.212], [2.785, 9.128, 22.245], [3.474, 2.344, 16.22], [9.451, 3.879, 21.765], [0.264, 9.915, 18.463], [5.276, 7.62, 16.261], [1.129, 4.362, 14.008], [9.831, 3.778, 19.692], [4.151, 2.131, 23.734], [2.158, 2.281, 17.948], [0.199, 0.377, 23.35], [4.204, 0.382, 21.769], [9.4, 2.13, 23.725], [2.788, 2.13, 22.254], [8.035, 5.628, 22.242], [9.398, 5.633, 23.721], [6.595, 9.124, 23.77], [3.236, 2.179, 19.963], [1.342, 2.129, 23.777], [5.45, 0.375, 23.354], [4.202, 3.878, 21.77], [0.837, 8.013, 16.434], [7.628, 3.103, 17.149], [6.921, 3.876, 21.963], [4.152, 7.405, 19.593], [5.448, 7.376, 23.348], [8.788, 8.887, 16.67], [5.449, 3.877, 23.355], [8.037, 2.128, 22.247], [8.821, 5.411, 16.68], [3.808, 9.308, 15.625], [1.672, 3.879, 21.964], [0.399, 2.026, 19.267], [3.219, 3.998, 18.016], [9.449, 7.377, 21.758], [6.921, 0.377, 21.96], [3.034, 5.691, 20.177], [5.436, 9.058, 19.569], [4.3, 4.164, 19.689], [0.196, 3.878, 23.353], [4.627, 0.524, 16.428], [2.785, 5.63, 22.248], [1.341, 5.631, 23.771], [9.453, 0.382, 21.763], [6.132, 3.459, 19.084], [4.199, 7.376, 21.764], [6.594, 2.125, 23.774], [4.128, 0.141, 19.66], [8.31, 2.235, 20.005], [3.062, 0.456, 17.937], [9.554, 0.4, 19.633], [5.53, 1.072, 18.36], [0.4, 4.442, 18.187], [5.525, 5.843, 19.424], [0.31, 0.182, 15.689], [0.196, 7.378, 23.345], [8.155, 0.64, 18.136], [1.668, 7.379, 21.953], [4.151, 9.126, 23.72], [8.035, 9.127, 22.24], [7.052, 5.185, 18.051], [3.866, 7.444, 17.649], [6.919, 7.378, 21.952], [1.343, 9.125, 23.77], [2.452, 7.867, 15.274], [9.4, 9.129, 23.715], [4.15, 5.631, 23.725], [6.781, 7.78, 14.565], [1.944, 8.745, 13.671], [7.47, 2.539, 15.422], [6.19, 1.393, 15.455], [7.887, 9.851, 12.888], [1.206, 6.539, 12.266], [9.975, 4.652, 12.074], [10.442, 9.41, 16.852], [6.98, 3.907, 14.428], [7.246, 9.105, 18.353], [5.886, 5.476, 12.546], [8.503, 7.139, 15.61], [7.049, 2.012, 18.528], [6.77, 8.483, 12.945], [0.746, 2.715, 16.201], [6.954, 7.152, 17.452], [8.371, 5.108, 19.615], [5.484, 5.204, 16.661], [1.05, 1.574, 13.638], [1.266, 10.211, 12.544], [2.541, 3.297, 12.908], [8.333, 9.323, 20.107], [9.094, 2.121, 14.855]]}, "structure_after_r2SCAN": {"cell_angstrom": [10.5, 10.5, 29.0], "elements": "O O Si O O O O Si Si O O Si O O O Si O O Si Si Si O O Si O O O Si O O Si Si O O O O O Si Si O O O Si Si O O Si O O Si O O O O O O O O O Si O Si Si O O O O Si Si O O Si Hf O O O Hf Hf O O O Hf O Hf O Hf Hf O O Hf Hf O O O O Hf O O O O Hf Hf O Hf Hf O O O O O O O O O Hf Hf Hf Hf O O O O O Hf O O Hf O O O O Hf O O O Hf Hf O O O Hf O O O O Ge O O O O Ge O In O In Ge Ge O O O O O In In O O", "tags": "1000101110101100011011011111001100111011010100010001010111100101000010001122121211112122222221222112121221121122111212221221111111121222112212211111111111111111111111", "positions_angstrom": [[9.305, 1.309, 11.222], [0.514, 7.755, 8.021], [7.578, 5.099, 6.06], [5.448, 2.96, 7.414], [10.321, 9.534, 11.612], [6.96, 9.418, 5.842], [10.202, 6.416, 14.232], [9.456, 4.677, 10.549], [2.653, 0.505, 9.512], [1.35, 4.02, 5.475], [6.238, 9.89, 16.579], [0.034, 3.964, 6.46], [1.247, 1.28, 9.938], [4.543, 4.21, 14.014], [3.249, 5.728, 5.705], [6.077, 6.374, 8.313], [7.47, 6.648, 5.486], [9.924, 3.309, 9.773], [10.121, 1.695, 9.879], [3.808, 7.034, 6.47], [5.074, 2.475, 11.041], [6.054, 3.139, 12.138], [5.039, 7.69, 5.641], [5.969, 4.306, 13.228], [3.116, 4.932, 11.525], [5.93, 1.186, 10.561], [5.258, 9.281, 9.809], [6.941, 6.073, 11.198], [6.71, 7.757, 7.746], [0.316, 5.029, 7.651], [6.431, 10.416, 9.708], [4.293, 8.961, 11.075], [4.504, 6.445, 7.843], [2.979, 3.756, 7.546], [2.319, 6.019, 15.887], [3.109, 10.189, 10.93], [9.844, 6.011, 9.714], [4.164, 3.02, 8.371], [0.423, 1.972, 14.849], [4.386, 6.972, 14.846], [4.05, 3.232, 5.223], [1.94, 6.141, 9.487], [5.555, 2.891, 5.807], [0.454, 5.683, 12.994], [9.461, 0.794, 8.653], [3.743, 1.508, 8.779], [9.966, 0.881, 7.124], [7.826, 9.84, 10.299], [0.534, 10.145, 6.811], [2.902, 4.169, 5.955], [2.411, 9.718, 8.551], [6.055, 6.356, 9.897], [6.595, 4.036, 5.295], [3.696, 2.063, 11.773], [0.008, 2.388, 6.847], [5.264, 9.017, 12.399], [7.875, 4.815, 10.802], [7.682, 7.433, 11.702], [3.534, 7.568, 10.969], [0.559, 6.25, 8.662], [9.084, 4.483, 5.894], [8.881, 10.239, 11.49], [1.488, 8.949, 7.465], [4.77, 3.519, 9.793], [8.576, 0.774, 6.314], [6.12, 1.372, 5.632], [6.996, 5.216, 7.595], [7.029, 0.372, 6.568], [2.511, 6.3, 11.016], [2.605, 8.134, 6.579], [6.599, 0.377, 8.193], [6.583, 7.89, 6.122], [4.147, 5.064, 15.852], [3.418, 9.612, 19.925], [7.123, 6.168, 23.54], [2.204, 0.92, 21.734], [0.591, 5.101, 15.972], [3.315, 9.667, 22.016], [3.736, 2.761, 16.031], [9.981, 4.418, 21.536], [0.686, 10.436, 18.141], [5.671, 7.996, 16.094], [1.302, 4.605, 13.909], [10.306, 4.243, 19.484], [4.681, 2.67, 23.504], [2.55, 2.776, 17.779], [0.729, 0.916, 23.121], [4.734, 0.92, 21.54], [9.93, 2.669, 23.495], [3.318, 2.67, 22.025], [8.565, 6.167, 22.012], [9.928, 6.172, 23.491], [7.124, 9.663, 23.54], [3.72, 2.704, 19.765], [1.872, 2.668, 23.548], [5.98, 0.914, 23.125], [4.732, 4.417, 21.541], [1.066, 8.319, 16.219], [7.989, 3.531, 16.867], [7.45, 4.415, 21.733], [4.585, 7.917, 19.369], [5.978, 7.915, 23.118], [9.103, 9.365, 16.423], [5.979, 4.416, 23.126], [8.567, 2.667, 22.018], [9.258, 5.837, 16.583], [4.055, 9.732, 15.439], [2.201, 4.418, 21.735], [0.892, 2.466, 19.195], [3.682, 4.468, 17.813], [9.979, 7.916, 21.529], [7.451, 0.916, 21.731], [3.505, 6.204, 19.953], [5.88, 9.558, 19.324], [4.768, 4.675, 19.471], [0.726, 4.418, 23.124], [4.922, 0.919, 16.201], [3.315, 6.169, 22.018], [1.871, 6.17, 23.542], [9.983, 0.921, 21.533], [6.602, 3.942, 18.888], [4.729, 7.915, 21.534], [7.124, 2.664, 23.544], [4.593, 0.668, 19.447], [8.793, 2.741, 19.75], [3.468, 0.934, 17.778], [10.01, 0.888, 19.389], [5.963, 1.556, 18.109], [0.925, 4.708, 17.927], [5.979, 6.353, 19.21], [0.612, 0.433, 15.307], [0.726, 7.917, 23.116], [8.592, 1.129, 17.898], [2.198, 7.918, 21.724], [4.681, 9.665, 23.491], [8.565, 9.666, 22.01], [7.503, 5.659, 17.865], [4.189, 7.855, 17.439], [7.449, 7.917, 21.723], [1.873, 9.664, 23.54], [2.795, 8.191, 15.173], [9.93, 9.668, 23.486], [4.679, 6.17, 23.496], [7.085, 7.938, 14.437], [2.251, 8.884, 13.485], [7.778, 2.883, 15.19], [6.463, 1.786, 15.206], [7.986, 9.982, 12.839], [1.289, 6.684, 12.05], [10.11, 4.703, 12.021], [10.779, 9.796, 16.608], [7.274, 4.24, 14.203], [7.647, 9.62, 18.112], [5.999, 5.716, 12.452], [8.908, 7.55, 15.468], [7.478, 2.489, 18.281], [6.927, 8.578, 12.814], [0.993, 2.979, 16.023], [7.374, 7.619, 17.275], [8.869, 5.593, 19.399], [5.909, 5.67, 16.481], [1.286, 1.881, 13.422], [1.427, 10.41, 12.537], [2.769, 3.47, 12.911], [8.798, 9.832, 19.872], [9.367, 2.41, 14.606]]}, "run_times": ["melt and quench of 2 cells with the learned potential PET-MAD, 64 runs (166 atoms): 2,093 to 8,731 s each on 4 vCPUs (AMD EPYC, Intel Xeon).", "r²SCAN relaxation, 128 runs (166 atoms): 123 to 1,197 s each on 16 vCPUs (AMD EPYC, Intel Xeon).", "HSE06 single point, 4 runs (166 atoms): 577 to 977 s each on 16 vCPUs (AMD EPYC, Intel Xeon)."]}